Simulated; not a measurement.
{"formula": "Ag5VS4F2", "space_group": "Amm2", "property": "electric field gradients and quadrupole couplings", "method": {"name": "r²SCAN", "program": "dft", "known_error": "In our tests on 74 crystals, 83 quadrupole couplings of various elements lay typically 10% from the measured ones, and within 25% four times in five, though small ones can be far off."}, "notes": ["The gradients are for atoms at rest. Vzz is the tensor's principal value of largest size. A coupling is the size of eQVzz/h, for the isotope's tabulated quadrupole moment Q (Stone, IAEA, INDC(NDS)-0833, 2021). A site's number counts its element's sites in the structure's order.", "The remaining notes are on the crystal's structure and ground state.", "r²SCAN puts Cu's and Ag's filled d levels too high, so such a compound's gap is typically 0.6 to 1.1 eV too narrow, and can close."], "caution": "Some of these results are doubtful; see the notes after them.", "structure": {"cell": {"a": 6.913, "b": 11.184, "c": 5.92}, "sites": [["Ag", "2a", 0, 0, 0], ["Ag", "8f", 0.2535, 0.1921, 0.4691], ["V", "2b", 0.5, 0, 0.9067], ["S", "4c", 0.2475, 0, 0.6884], ["S", "4e", 0.5, 0.1558, 0.125], ["F", "4d", 0, 0.186, 0.1928]], "relaxed_in": "r²SCAN", "starting_structure": "a calculated one, made by putting other elements into a structure from the Materials Project or the Crystallography Open Database and relaxing it with the learned potential PET-OMat"}, "values": {"sites": {"Ag1": {"Vzz_1e21_V_per_m2": -2.67, "asymmetry": 0.5}, "Ag2": {"Vzz_1e21_V_per_m2": 2.53, "asymmetry": 0.34}, "V": {"Vzz_1e21_V_per_m2": -2.5, "asymmetry": 0.36, "Vzz_axis": "along c", "isotope": "51V", "quadrupole_coupling_size_MHz": 3.14, "highest_NQR_line_MHz": 0.663}, "S1": {"Vzz_1e21_V_per_m2": -2.53, "asymmetry": 0.31, "isotope": "33S", "quadrupole_coupling_size_MHz": 4.24, "highest_NQR_line_MHz": 2.16}, "S2": {"Vzz_1e21_V_per_m2": 1.03, "asymmetry": 0.38, "isotope": "33S", "quadrupole_coupling_size_MHz": 1.73, "highest_NQR_line_MHz": 0.886}, "F": {"Vzz_1e21_V_per_m2": 0.78, "asymmetry": 0.82}}}, "ground_state": {"method": "r²SCAN", "program": "dft", "energy_above_hull_meV_per_atom": 197, "magnetic_order": "none"}, "notes_on_the_results": {"notes": ["By Löwdin's projections, V's d orbitals hold 3.72 electrons, and dxy + dx²−y² − (dxz + dyz)/2 − dz² is −0.08, with z along the axis of Vzz. These counts move charge from anions to cations, so they compare only between sites with like neighbours, and to about 0.03 electron. A positive imbalance makes Vzz more positive, but uneven p orbitals, which aren't counted, often outweigh it.", "Where the asymmetry is near 1, Vzz's sign and axis say little."]}, "run_times": {"this_property": ["r²SCAN single point with electric field gradients (12 atoms, 180 k-points): 28 s on 4 vCPUs (AMD EPYC).", "r²SCAN single point (12 atoms, 180 k-points): 40 s on 4 vCPUs (AMD EPYC).", "Together these used 4.5 vCPU-minutes."]}}